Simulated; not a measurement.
{"formula": "Sc5MgRu6", "space_group": "Immm", "property": "plasma frequency and Fermi velocity", "method": {"name": "r²SCAN", "program": "The DFT code and BoltzTraP2 26.3.1", "known_error": "In our tests on 28 metals, its plasma frequencies missed the measured ones by 13% in the median and were mostly too high, most of all in the magnets Fe and FeSn, at 1.7 and 2.6 times the measured."}, "notes": ["BoltzTraP2 interpolated the bands from 9786 irreducible k-points. The sums over the Fermi surface are at 300 K, without spin–orbit coupling. The plasma frequency is Drude's, unscreened. All electrons are taken to have one mean free path λ, which isn't calculated. Correlations that make electrons heavier are left out."], "values": {"plasma_frequency_eV": 5.11, "rms_fermi_velocity_1e5_m_per_s": 4.11, "resistivity_times_mean_free_path_1e-16_ohm_m2": 8.79, "lowest_plasma_frequency_eV": 4.43, "highest_plasma_frequency_eV": 6.16, "resistivity_times_mean_free_path_along_best_axis_1e-16_ohm_m2": 6.57, "resistivity_times_mean_free_path_along_worst_axis_1e-16_ohm_m2": 10.9}, "structure": {"cell": {"a": 4.492, "b": 6.36, "c": 13.492}, "sites": [["Sc", "2a", 0, 0, 0], ["Sc", "4i", 0, 0, 0.3384], ["Sc", "4j", 0.5, 0, 0.1684], ["Mg", "2d", 0.5, 0, 0.5], ["Ru", "4h", 0, 0.2551, 0.5], ["Ru", "8l", 0, 0.2491, 0.1667]], "relaxed_in": "r²SCAN", "starting_structure": "a calculated one from the Alexandria database"}, "ground_state": {"method": "r²SCAN", "program": "dft", "energy_above_hull_meV_per_atom": 60, "magnetic_order": "none"}, "notes_on_the_results": {"notes": ["The plasma frequency is 6.16 eV along b, 4.56 along a and 4.43 along c, with a root mean square of 5.11. On their own k-mesh, these sums have 0.95 states per eV and atom at the Fermi level.", "The resistivity times λ is 6.57 × 10⁻¹⁶ Ω m² along b, 10.3 along a and 10.9 along c, with a harmonic mean of 8.79."]}, "run_times": {"this_property": ["r²SCAN single point with band energies, 22 runs (12 atoms, 240 k-points): from 12 s (bands at 77 k-points) to 80 s (bands at 1,088 k-points) on 16 vCPUs, summing to 11 min.", "BoltzTraP2, band interpolation and Boltzmann transport, 4 runs (12 atoms, 11 bands): from 6 s (77 irreducible k-points) to 13 s (1,178 irreducible k-points) on 4 vCPUs (AMD EPYC), summing to 36 s.", "BoltzTraP2, band interpolation and Boltzmann transport, 2 runs (12 atoms, 11 bands): 40 s (3,306 irreducible k-points) and 5.4 min (9,786 irreducible k-points) on 32 vCPUs (Intel Xeon).", "Together these used 6.2 vCPU-hours."]}}